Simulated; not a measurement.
{"series": "The resistance of grain boundaries in MoP (WC type): twins by 180° on planes through [1-210]", "what_changes": "twice the plane's angle to (0001). A member keeps its usual name, which may be another description of the same boundary.", "about": "These values are gathered from the members' own records, and the series may have further members that aren't given here. A pair of members is compared in the methods that have both. The methods disagree on it if two put it in opposite orders, each by more than any stated margin, and it's otherwise too close to tell if one is within that margin. Signs are counted likewise. A percentage is null where the mean size is within the margin. Agreement between methods doesn't show that they're right.", "quantities": [{"quantity": "the specific resistance at 300 K, in fΩ m²", "methods_and_checks": [{"for": ["(10-15) twin boundary, at 26°", "(10-14) twin boundary, at 32°", "(10-13) twin boundary, at 42°", "(20-25) twin boundary, at 49°", "(10-12) twin boundary, at 60°", "(30-35) twin boundary, at 69°", "(20-23) twin boundary, at 75°", "(30-34) twin boundary, at 81°", "(10-11) twin boundary, at 98°", "(40-43) twin boundary, at 114°", "(20-21) twin boundary, at 133°", "(50-52) twin boundary, at 141°", "(30-31) twin boundary, at 148°", "(40-41) twin boundary, at 155°", "(50-51) twin boundary, at 160°"], "about": "Landauer transmission from plane-wave DFT, in r²SCAN, PBEsol and LAK (the meta-GGA of Lebeda, Aschebrock and Kümmel), across one flat, ordered boundary that r²SCAN relaxed from potentials' proposals. The resistance leaves out the perfect crystals' ballistic one. We found no usable measurement of the resistance of a boundary or fault in such a compound. On elemental metals' clean boundaries this method missed its lab check, as in earlier studies, since real polycrystals resisted up to several times as much."}, {"for": ["(30-32) twin boundary, at 120°"], "about": "Landauer transmission from plane-wave DFT, in r²SCAN, PBEsol and LDA, across one flat, ordered boundary that r²SCAN relaxed from potentials' proposals. The resistance leaves out the perfect crystals' ballistic one. We found no usable measurement of the resistance of a boundary or fault in such a compound. On elemental metals' clean boundaries this method missed its lab check, as in earlier studies, since real polycrystals resisted up to several times as much."}], "members": [{"member": "(10-15) twin boundary, at 26°", "note": "Few or none of the search's random starts led straight to this form, so a lower one may well exist. In the transmission's longer slab r²SCAN leaves a force of 0.12 eV/Å on a relaxed atom.", "r²SCAN": 1.79, "PBEsol": 1.73, "LAK": 1.85}, {"member": "(10-14) twin boundary, at 32°", "note": "Few or none of the search's random starts led straight to this form, so a lower one may well exist. In the transmission's longer slab r²SCAN leaves a force of 0.13 eV/Å on a relaxed atom.", "r²SCAN": 1.81, "PBEsol": 1.72, "LAK": 1.92}, {"member": "(10-13) twin boundary, at 42°", "note": "In the transmission's longer slab r²SCAN leaves a force of 0.10 eV/Å on a relaxed atom.", "r²SCAN": 1.5, "PBEsol": 1.42, "LAK": 1.58}, {"member": "(20-25) twin boundary, at 49°", "note": "Few or none of the search's random starts led straight to this form, so a lower one may well exist. The bicrystal in which it was searched was distorted even in its grains' middles, so thicker grains may have another form. In the transmission's longer slab r²SCAN leaves a force of 0.10 eV/Å on a relaxed atom.", "r²SCAN": 1.91, "PBEsol": 1.75, "LAK": 2.07}, {"member": "(10-12) twin boundary, at 60°", "r²SCAN": 1.11, "PBEsol": 1.09, "LAK": 1.12}, {"member": "(30-35) twin boundary, at 69°", "r²SCAN": 1.77, "PBEsol": 1.73, "LAK": 1.82}, {"member": "(20-23) twin boundary, at 75°", "r²SCAN": 2.03, "PBEsol": 1.91, "LAK": 2.16}, {"member": "(30-34) twin boundary, at 81°", "r²SCAN": 2.3, "PBEsol": 2.12, "LAK": 2.49}, {"member": "(10-11) twin boundary, at 98°", "note": "In the transmission's longer slab r²SCAN leaves a force of 0.11 eV/Å on a relaxed atom.", "r²SCAN": 1.45, "PBEsol": 1.37, "LAK": 1.54}, {"member": "(40-43) twin boundary, at 114°", "r²SCAN": 2.11, "PBEsol": 2.04, "LAK": 2.16}, {"member": "(30-32) twin boundary, at 120°", "note": "In PBEsol and LDA: the program warned of lost moment.", "r²SCAN": 2.69, "PBEsol": 2.47, "LDA": 2.46}, {"member": "(20-21) twin boundary, at 133°", "r²SCAN": 1.72, "PBEsol": 1.63, "LAK": 1.82}, {"member": "(50-52) twin boundary, at 141°", "note": "Few or none of the search's random starts led straight to this form, so a lower one may well exist. The bicrystal in which it was searched was distorted even in its grains' middles, so thicker grains may have another form.", "r²SCAN": 2.86, "PBEsol": 2.71, "LAK": 3.0}, {"member": "(30-31) twin boundary, at 148°", "r²SCAN": 3.02, "PBEsol": 2.8, "LAK": 3.26}, {"member": "(40-41) twin boundary, at 155°", "note": "In the transmission's longer slab r²SCAN leaves a force of 0.12 eV/Å on a relaxed atom.", "r²SCAN": 3.51, "PBEsol": 3.2, "LAK": 3.83}, {"member": "(50-51) twin boundary, at 160°", "note": "Few or none of the search's random starts led straight to this form, so a lower one may well exist. In the transmission's longer slab r²SCAN leaves a force of 0.12 eV/Å on a relaxed atom.", "r²SCAN": 2.31, "PBEsol": 2.14, "LAK": 2.48}], "agreement": {"margin": 0.02, "all methods": {"on_each_member's_sign": {"agree": 16, "disagree": 0}, "on_each_pair's_order": {"agree": 112, "disagree": 0, "too_close_to_tell": 8}}, "PBEsol against r²SCAN": {"on_each_member's_sign": {"agree": 16, "disagree": 0}, "on_each_pair's_order": {"agree": 114, "disagree": 0, "too_close_to_tell": 6}, "mean_difference": -0.129, "mean_absolute_difference_as_percent_of_the_mean_size": 6.1, "mean_absolute_difference_in_changes_between_members_as_percent_of_their_mean_size": 12.2}, "LAK against r²SCAN": {"on_each_member's_sign": {"agree": 15, "disagree": 0}, "on_each_pair's_order": {"agree": 100, "disagree": 0, "too_close_to_tell": 5}, "mean_difference": 0.127, "mean_absolute_difference_as_percent_of_the_mean_size": 6.1, "mean_absolute_difference_in_changes_between_members_as_percent_of_their_mean_size": 12.7}}}]}